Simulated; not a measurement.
{"formula": "K3H2I", "space_group": "P-3m1", "property": "refractive index and optical absorption", "method": {"name": "r²SCAN+rVV10 by independent particles, moved to HSE06's gap, without excitons, local fields, phonons or spin–orbit coupling", "program": "dft", "known_error": "In our tests on 54 crystals with direct gaps over 1.2 eV, it missed the refractive index measured below the gap by 3% on average, while Abbe numbers were about a quarter too high, and absorption near the edge was often only half the measured."}, "notes": ["The onsets rest on HSE06's gap, which is too narrow in such halides, and leave out excitons, which lower a real edge and so take back part of that error. In our tests on five, that gap lay from 1.5 eV under the measured edge of absorption to 0.3 above it.", "The remaining notes are on the crystal's structure and ground state.", "The gap in r²SCAN+rVV10 is typically 20 to 30% too narrow, by our tests.", "With spin–orbit coupling a gap in r²SCAN+rVV10 is usually too narrow, so it needn't be nearer the real one than the gap without."], "caution": "Some of these results are doubtful; see the notes after them.", "structure": {"cell": {"a": 4.348, "c": 10.695}, "sites": [["K", "1a", 0, 0, 0], ["K", "2d", "1/3", "2/3", 0.2851], ["H", "2d", "1/3", "2/3", 0.858], ["I", "1b", 0, 0, 0.5]], "relaxed_in": "r²SCAN+rVV10", "starting_structure": "a calculated one from the Open Quantum Materials Database"}, "values": {"refractive_index_at_long_wavelengths": 1.67, "electronic_permittivity": 2.8, "refractive_index_at_589_nm": 1.72, "refractive_index_at_589_nm_by_polarisation": {"across c": 1.71, "along c": 1.74}, "birefringence_at_long_wavelengths": 0.024, "birefringence_at_589_nm": 0.027, "abbe_number": 21, "onset_of_direct_absorption_at_1_per_μm_eV": 4.64, "onset_above_band_gap_eV": 0.12, "onset_of_direct_absorption_at_10_per_μm_eV": 4.73, "direct_absorption_at_589_nm_per_μm": 0, "efficiency_of_an_ideal_solar_cell_0.5_μm_thick_by_direct_absorption_percent": 0.0}, "ground_state": {"method": "r²SCAN+rVV10", "program": "dft", "energy_above_hull_meV_per_atom": 55, "magnetic_order": "none"}, "notes_on_the_results": {"notes": ["Every transition is moved up by 0.58 eV, which makes the least direct gap 4.64 eV, as in HSE06. The band gap in HSE06 is 4.52 eV, and without phonons nothing is absorbed between the two.", "The transition across r²SCAN+rVV10's least direct gap, at M, is allowed: its Kane energy 2|p|²/m is 2.31 eV, as a mean over polarisations (3.0 across c and 0.89 along c).", "Up to 12 eV, the mean ε₂, smoothed by 0.1 eV, has peaks of 3.4 at 6.2 eV, 3.4 at 6.9 eV, 3.6 at 8.6 eV and 2.6 at 9.8 eV.", "Spin–orbit coupling, which is left out, narrows the least direct gap by 0.36 eV, and may move the onsets by as much."]}, "run_times": {"this_property": ["HSE06 single point with band energies (6 atoms, 36 k-points, bands at 4 k-points): 11 s on 16 vCPUs (Intel Xeon).", "r²SCAN+rVV10 single point with independent-particle optics (6 atoms, 144 k-points, 55 bands, k·p interpolation between the k-points): 27 s on 4 vCPUs (Intel Xeon).", "r²SCAN+rVV10 single point with independent-particle optics (6 atoms, 144 k-points, 1 k-point for the optics, 16 empty bands): 17 s on 4 vCPUs (Intel Xeon).", "Together these used 5.9 vCPU-minutes."]}}